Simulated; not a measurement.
{"series": "Pt on Al's site in different crystals", "what_changes": "the host, in order of its band gap", "about": "These values are gathered from the members' own records, and the series may have further members that aren't given here. A pair of members is compared in the methods that have both. The methods disagree on it if two put it in opposite orders, each by more than any stated margin, and it's otherwise too close to tell if one is within that margin. Signs are counted likewise. A percentage is null where the mean size is within the margin. Agreement between methods doesn't show that they're right.", "quantities": [{"quantity": "the donor level, at which it stops being positive, in eV below the conduction-band bottom", "methods_and_checks": ["Each member is one guest atom in a supercell at one k-point, corrected for the cell's size, and usually by a larger cell in r²SCAN, which in narrow gaps has four. With VASP its structures were searched for in PBEsol and relaxed in r²SCAN, with rVV10 where that is named. The hybrids HSE06 and DD-RSH-CAM, in our DFT code, start mainly from those and from each other's, and r²SCAN's levels are set against HSE06's band edges, so the three aren't independent. Spin–orbit coupling is left out. Where an element has several sites, members may be on different ones. A value that isn't settled is left out, and the members' own records have further doubts. On 104 measured levels r²SCAN was 14% of the gap off on average, which passed our mark. It missed on 3d metals on a site and in Ge. On 105 measured levels HSE06 was 13% of the gap off on average, which passed our mark. It missed on 3d metals on a site, on interstitials and in Ge. On 98 measured levels DD-RSH-CAM was 16% of the gap off on average, which passed our mark. It missed on 3d metals on a site, on interstitials, in Ge, on single acceptors, on interstitial hydrogen and on 3d metals. The tests of the method as it's run here weren't blind: the calculation, and our rules for which values count, were refined after results on those cases had been seen, though nothing was fitted to them. In earlier blind tests against measurement, all three passed our mark on hydrogen and missed it on single donors, and r²SCAN passed it on 3d metals and missed it on single acceptors. A level in the gap is never negative, so the tally of signs says nothing here."], "members": [{"member": "In3AlAs4 (P-43m)", "r²SCAN+rVV10": 0.63, "HSE06": 0.69, "DD-RSH-CAM": 0.78}, {"member": "GaAlSb2 (P-4m2)", "note": "None is counted, though there may be one, in r²SCAN+rVV10 and DD-RSH-CAM.", "HSE06": 0.88}, {"member": "Ga7AlAs8 (F-43m)", "note": "It isn't settled in r²SCAN.", "HSE06": 1.18, "DD-RSH-CAM": 1.37}, {"member": "Al4Sb3As (P-43m)", "r²SCAN+rVV10": 0.96, "HSE06": 1.07, "DD-RSH-CAM": 1.09}, {"member": "Ga3AlAs4 (P-43m)", "r²SCAN": 1.22, "HSE06": 1.28, "DD-RSH-CAM": 1.46}, {"member": "AlSb (F-43m)", "r²SCAN+rVV10": 1.34, "HSE06": 1.49, "DD-RSH-CAM": 1.48}, {"member": "GaAlAs2 (P-4m2)", "r²SCAN": 1.39, "HSE06": 1.47, "DD-RSH-CAM": 1.56}, {"member": "InAl3As4 (P-43m)", "note": "It isn't settled in r²SCAN. It has no larger supercell.", "HSE06": 1.68, "DD-RSH-CAM": 1.73}, {"member": "Ga3AlP4 (P-43m)", "r²SCAN": 1.46, "HSE06": 1.54, "DD-RSH-CAM": 1.55}, {"member": "InAlP2 (P-4m2)", "r²SCAN": 1.74, "HSE06": 1.86, "DD-RSH-CAM": 1.9}, {"member": "AlP (F-43m)", "r²SCAN": 1.42, "HSE06": 1.53, "DD-RSH-CAM": 1.62}, {"member": "GaAl3P4 (P-43m)", "r²SCAN": 1.56, "HSE06": 1.67, "DD-RSH-CAM": 1.74}, {"member": "InAl3P4 (P-43m)", "r²SCAN": 1.62, "HSE06": 1.73, "DD-RSH-CAM": 1.79}, {"member": "YAl3N4 (Cm)", "note": "It is (+2/0) in DD-RSH-CAM.", "r²SCAN": 2.46, "HSE06": 2.67, "DD-RSH-CAM": 2.81}, {"member": "InAl7N8 (Cm)", "r²SCAN": 3.01, "HSE06": 3.22, "DD-RSH-CAM": 3.56}, {"member": "Al7BN8 (Cm)", "note": "It was also given starting structures that our other runs suggested, which other members may have lacked.", "r²SCAN": 2.91, "HSE06": 3.02, "DD-RSH-CAM": 3.46}, {"member": "GaAl7N8 (Cm)", "r²SCAN": 3.57, "HSE06": 3.77, "DD-RSH-CAM": 4.16}, {"member": "ScAl7N8 (Cm)", "r²SCAN": 3.43, "HSE06": 3.57, "DD-RSH-CAM": 3.84}, {"member": "AlN (P6_3mc)", "r²SCAN": 3.79, "HSE06": 3.98, "DD-RSH-CAM": 4.39}, {"member": "Al2O3 (R-3c)", "note": "It was also given starting structures that our other runs suggested, which other members may have lacked.", "r²SCAN": 3.93, "HSE06": 4.06, "DD-RSH-CAM": 4.91}], "agreement": {"margin": 0.05, "all methods": {"on_each_member's_sign": {"agree": 19, "disagree": 0}, "on_each_pair's_order": {"agree": 161, "disagree": 0, "too_close_to_tell": 10}}, "DD-RSH-CAM against HSE06": {"on_each_member's_sign": {"agree": 19, "disagree": 0}, "on_each_pair's_order": {"agree": 162, "disagree": 0, "too_close_to_tell": 9}, "mean_difference": 0.196, "mean_absolute_difference_as_percent_of_the_mean_size": 9.0, "mean_absolute_difference_in_changes_between_members_as_percent_of_their_mean_size": 18.1}, "r²SCAN against HSE06": {"on_each_member's_sign": {"agree": 14, "disagree": 0}, "on_each_pair's_order": {"agree": 89, "disagree": 0, "too_close_to_tell": 2}, "mean_difference": -0.133, "mean_absolute_difference_as_percent_of_the_mean_size": 5.3, "mean_absolute_difference_in_changes_between_members_as_percent_of_their_mean_size": 4.7}, "r²SCAN+rVV10 against HSE06": {"on_each_member's_sign": {"agree": 3, "disagree": 0}, "on_each_pair's_order": {"agree": 3, "disagree": 0}, "mean_difference": -0.107, "mean_absolute_difference_as_percent_of_the_mean_size": 9.8, "mean_absolute_difference_in_changes_between_members_as_percent_of_their_mean_size": 11.2}}}, {"quantity": "the acceptor level, at which it turns negative, in eV above the valence-band top", "methods_and_checks": ["Each member is one guest atom in a supercell at one k-point, corrected for the cell's size, and usually by a larger cell in r²SCAN, which in narrow gaps has four. With VASP its structures were searched for in PBEsol and relaxed in r²SCAN, with rVV10 where that is named. The hybrids HSE06 and DD-RSH-CAM, in our DFT code, start mainly from those and from each other's, and r²SCAN's levels are set against HSE06's band edges, so the three aren't independent. Spin–orbit coupling is left out. Where an element has several sites, members may be on different ones. A value that isn't settled is left out, and the members' own records have further doubts. On 104 measured levels r²SCAN was 14% of the gap off on average, which passed our mark. It missed on 3d metals on a site and in Ge. On 105 measured levels HSE06 was 13% of the gap off on average, which passed our mark. It missed on 3d metals on a site, on interstitials and in Ge. On 98 measured levels DD-RSH-CAM was 16% of the gap off on average, which passed our mark. It missed on 3d metals on a site, on interstitials, in Ge, on single acceptors, on interstitial hydrogen and on 3d metals. The tests of the method as it's run here weren't blind: the calculation, and our rules for which values count, were refined after results on those cases had been seen, though nothing was fitted to them. In earlier blind tests against measurement, all three passed our mark on hydrogen and missed it on single donors, and r²SCAN passed it on 3d metals and missed it on single acceptors. A level in the gap is never negative, so the tally of signs says nothing here."], "members": [{"member": "In3AlAs4 (P-43m)", "r²SCAN+rVV10": 0.89, "HSE06": 0.85, "DD-RSH-CAM": 0.88}, {"member": "GaAlSb2 (P-4m2)", "note": "It isn't settled in r²SCAN+rVV10.", "HSE06": 0.45, "DD-RSH-CAM": 0.47}, {"member": "Ga7AlAs8 (F-43m)", "r²SCAN": 0.79, "HSE06": 0.74, "DD-RSH-CAM": 0.77}, {"member": "Al4Sb3As (P-43m)", "r²SCAN+rVV10": 0.82, "HSE06": 0.74, "DD-RSH-CAM": 0.76}, {"member": "Ga3AlAs4 (P-43m)", "r²SCAN": 0.85, "HSE06": 0.8, "DD-RSH-CAM": 0.84}, {"member": "AlSb (F-43m)", "r²SCAN+rVV10": 0.84, "HSE06": 0.67, "DD-RSH-CAM": 0.69}, {"member": "GaAlAs2 (P-4m2)", "r²SCAN": 0.89, "HSE06": 0.83, "DD-RSH-CAM": 0.85}, {"member": "InAl3As4 (P-43m)", "note": "It rests on a trapped carrier's orbital in r²SCAN. It has no larger supercell.", "r²SCAN": 1.09, "HSE06": 0.96, "DD-RSH-CAM": 1.02}, {"member": "Ga3AlP4 (P-43m)", "r²SCAN": 0.98, "HSE06": 0.91, "DD-RSH-CAM": 1.0}, {"member": "InAlP2 (P-4m2)", "r²SCAN": 1.0, "HSE06": 0.89, "DD-RSH-CAM": 0.96}, {"member": "AlP (F-43m)", "r²SCAN": 1.31, "HSE06": 1.2, "DD-RSH-CAM": 1.29}, {"member": "GaAl3P4 (P-43m)", "r²SCAN": 1.28, "HSE06": 1.22, "DD-RSH-CAM": 1.3}, {"member": "InAl3P4 (P-43m)", "r²SCAN": 1.36, "HSE06": 1.24, "DD-RSH-CAM": 1.32}, {"member": "YAl3N4 (Cm)", "r²SCAN": 1.96, "HSE06": 1.82, "DD-RSH-CAM": 2.24}, {"member": "InAl7N8 (Cm)", "r²SCAN": 2.64, "HSE06": 2.44, "DD-RSH-CAM": 2.94}, {"member": "Al7BN8 (Cm)", "note": "It was also given starting structures that our other runs suggested, which other members may have lacked.", "r²SCAN": 2.79, "HSE06": 2.58, "DD-RSH-CAM": 3.09}, {"member": "GaAl7N8 (Cm)", "r²SCAN": 2.92, "HSE06": 2.76, "DD-RSH-CAM": 3.32}, {"member": "ScAl7N8 (Cm)", "r²SCAN": 2.84, "HSE06": 2.74, "DD-RSH-CAM": 3.09}, {"member": "AlN (P6_3mc)", "r²SCAN": 3.02, "HSE06": 2.82, "DD-RSH-CAM": 3.39}, {"member": "Al2O3 (R-3c)", "note": "It was also given starting structures that our other runs suggested, which other members may have lacked.", "r²SCAN": 4.88, "HSE06": 4.76, "DD-RSH-CAM": 5.69}], "agreement": {"margin": 0.05, "all methods": {"on_each_member's_sign": {"agree": 20, "disagree": 0}, "on_each_pair's_order": {"agree": 176, "disagree": 0, "too_close_to_tell": 14}}, "DD-RSH-CAM against HSE06": {"on_each_member's_sign": {"agree": 20, "disagree": 0}, "on_each_pair's_order": {"agree": 178, "disagree": 0, "too_close_to_tell": 12}, "mean_difference": 0.225, "mean_absolute_difference_as_percent_of_the_mean_size": 14.3, "mean_absolute_difference_in_changes_between_members_as_percent_of_their_mean_size": 23.9}, "r²SCAN against HSE06": {"on_each_member's_sign": {"agree": 16, "disagree": 0}, "on_each_pair's_order": {"agree": 112, "disagree": 0, "too_close_to_tell": 8}, "mean_difference": 0.118, "mean_absolute_difference_as_percent_of_the_mean_size": 6.6, "mean_absolute_difference_in_changes_between_members_as_percent_of_their_mean_size": 5.1}, "r²SCAN+rVV10 against HSE06": {"on_each_member's_sign": {"agree": 3, "disagree": 0}, "on_each_pair's_order": {"agree": 1, "disagree": 0, "too_close_to_tell": 2}, "mean_difference": 0.0967, "mean_absolute_difference_as_percent_of_the_mean_size": 12.8, "mean_absolute_difference_in_changes_between_members_as_percent_of_their_mean_size": 72.2}}}, {"quantity": "formation energy from the elements at 0 K, with the Fermi level in mid-gap, in eV", "methods_and_checks": ["The guest comes from its element at 0 K, and any atom that it replaces returns to its own, so no compound limits their chemical potentials. The Fermi level is in the middle of HSE06's gap, and each method has its own lowest charge there. The elements have r²SCAN's structures and magnetic orders in each method, but for weak moments and moves worth under 0.05 eV, and any change that r²SCAN found in a larger supercell is added in each. Unless it's noted otherwise, the r²SCAN and rev-vdW-DF2 values are VASP's, shifted by our DFT code's difference from it on single points in r²SCAN. The HSE06 value comes from the same code and supercells as its levels, with no dispersion forces. The rev-vdW-DF2 value comes from single points in VASP on r²SCAN's structures and spins, at each charge within 0.5 eV of the lowest in r²SCAN. HSE06's and rev-vdW-DF2's formation energies haven't been checked against measurements."], "members": [{"member": "In3AlAs4 (P-43m)", "note": "The charge in mid-gap is 0 in r²SCAN+rVV10, 0 in HSE06, +1 in rev-vdW-DF2. HSE06's value rests on elemental Pt, and a hybrid is poorly suited to a metal with partly filled d bands.", "r²SCAN+rVV10": 2.49, "HSE06": 2.31, "rev-vdW-DF2": 2.23}, {"member": "GaAlSb2 (P-4m2)", "note": "HSE06's value rests on elemental Pt, and a hybrid is poorly suited to a metal with partly filled d bands.", "HSE06": 1.29}, {"member": "Ga7AlAs8 (F-43m)", "note": "HSE06's value rests on elemental Pt, and a hybrid is poorly suited to a metal with partly filled d bands.", "r²SCAN": 2.28, "HSE06": 2.27, "rev-vdW-DF2": 2.07}, {"member": "Al4Sb3As (P-43m)", "note": "HSE06's value rests on elemental Pt, and a hybrid is poorly suited to a metal with partly filled d bands.", "r²SCAN+rVV10": 1.69, "HSE06": 1.47, "rev-vdW-DF2": 1.58}, {"member": "Ga3AlAs4 (P-43m)", "note": "The charge in mid-gap is 0 in r²SCAN, −1 in HSE06, −1 in rev-vdW-DF2. HSE06's value rests on elemental Pt, and a hybrid is poorly suited to a metal with partly filled d bands.", "r²SCAN": 2.38, "HSE06": 2.24, "rev-vdW-DF2": 2.21}, {"member": "AlSb (F-43m)", "note": "HSE06's value rests on elemental Pt, and a hybrid is poorly suited to a metal with partly filled d bands.", "r²SCAN+rVV10": 1.69, "HSE06": 1.39, "rev-vdW-DF2": 1.5}, {"member": "GaAlAs2 (P-4m2)", "note": "The charge in mid-gap is −1 in r²SCAN, −1 in HSE06, 0 in rev-vdW-DF2. HSE06's value rests on elemental Pt, and a hybrid is poorly suited to a metal with partly filled d bands.", "r²SCAN": 2.45, "HSE06": 2.31, "rev-vdW-DF2": 2.31}, {"member": "InAl3As4 (P-43m)", "note": "The charge in mid-gap is 0 in r²SCAN, −1 in HSE06. HSE06's value rests on elemental Pt, and a hybrid is poorly suited to a metal with partly filled d bands. It has no larger supercell.", "r²SCAN": 2.42, "HSE06": 2.18}, {"member": "Ga3AlP4 (P-43m)", "note": "HSE06's value rests on elemental Pt, and a hybrid is poorly suited to a metal with partly filled d bands.", "r²SCAN": 2.27, "HSE06": 2.18, "rev-vdW-DF2": 2.14}, {"member": "InAlP2 (P-4m2)", "note": "HSE06's value rests on elemental Pt, and a hybrid is poorly suited to a metal with partly filled d bands.", "r²SCAN": 2.03, "HSE06": 1.88, "rev-vdW-DF2": 1.92}, {"member": "AlP (F-43m)", "note": "HSE06's value rests on elemental Pt, and a hybrid is poorly suited to a metal with partly filled d bands.", "r²SCAN": 2.64, "HSE06": 2.6, "rev-vdW-DF2": 2.56}, {"member": "GaAl3P4 (P-43m)", "note": "HSE06's value rests on elemental Pt, and a hybrid is poorly suited to a metal with partly filled d bands.", "r²SCAN": 2.5, "HSE06": 2.43, "rev-vdW-DF2": 2.44}, {"member": "InAl3P4 (P-43m)", "note": "HSE06's value rests on elemental Pt, and a hybrid is poorly suited to a metal with partly filled d bands.", "r²SCAN": 2.4, "HSE06": 2.33, "rev-vdW-DF2": 2.32}, {"member": "YAl3N4 (Cm)", "note": "The charge in mid-gap is 0 in r²SCAN, −1 in HSE06, 0 in rev-vdW-DF2. HSE06's value rests on elemental Pt, and a hybrid is poorly suited to a metal with partly filled d bands.", "r²SCAN": 6.04, "HSE06": 5.93, "rev-vdW-DF2": 5.87}, {"member": "InAl7N8 (Cm)", "note": "HSE06's value rests on elemental Pt, and a hybrid is poorly suited to a metal with partly filled d bands.", "r²SCAN": 7.43, "HSE06": 7.31, "rev-vdW-DF2": 7.43}, {"member": "Al7BN8 (Cm)", "note": "HSE06's value rests on elemental Pt, and a hybrid is poorly suited to a metal with partly filled d bands. It was also given starting structures that our other runs suggested, which other members may have lacked.", "r²SCAN": 6.56, "HSE06": 6.31, "rev-vdW-DF2": 6.5}, {"member": "GaAl7N8 (Cm)", "note": "HSE06's value rests on elemental Pt, and a hybrid is poorly suited to a metal with partly filled d bands.", "r²SCAN": 7.78, "HSE06": 7.64, "rev-vdW-DF2": 7.76}, {"member": "ScAl7N8 (Cm)", "note": "HSE06's value rests on elemental Pt, and a hybrid is poorly suited to a metal with partly filled d bands.", "r²SCAN": 7.16, "HSE06": 7.02, "rev-vdW-DF2": 6.96}, {"member": "AlN (P6_3mc)", "note": "HSE06's value rests on elemental Pt, and a hybrid is poorly suited to a metal with partly filled d bands.", "r²SCAN": 7.83, "HSE06": 7.68, "rev-vdW-DF2": 7.8}, {"member": "Al2O3 (R-3c)", "note": "The charge in mid-gap is +1 in r²SCAN, 0 in HSE06, +1 in rev-vdW-DF2. HSE06's value rests on elemental Pt, and a hybrid is poorly suited to a metal with partly filled d bands. It was also given starting structures that our other runs suggested, which other members may have lacked.", "r²SCAN": 9.17, "HSE06": 9.03, "rev-vdW-DF2": 9.03}], "agreement": {"margin": 0.1, "all methods": {"on_each_member's_sign": {"agree": 19, "disagree": 0}, "on_each_pair's_order": {"agree": 145, "disagree": 0, "too_close_to_tell": 23}}, "rev-vdW-DF2 against HSE06": {"on_each_member's_sign": {"agree": 18, "disagree": 0}, "on_each_pair's_order": {"agree": 137, "disagree": 0, "too_close_to_tell": 16}, "mean_difference": 0.0167, "mean_absolute_difference_as_percent_of_the_mean_size": 1.8, "mean_absolute_difference_in_changes_between_members_as_percent_of_their_mean_size": 3.8}, "r²SCAN against HSE06": {"on_each_member's_sign": {"agree": 16, "disagree": 0}, "on_each_pair's_order": {"agree": 103, "disagree": 0, "too_close_to_tell": 17}, "mean_difference": 0.125, "mean_absolute_difference_as_percent_of_the_mean_size": 2.8, "mean_absolute_difference_in_changes_between_members_as_percent_of_their_mean_size": 2.4}, "r²SCAN+rVV10 against HSE06": {"on_each_member's_sign": {"agree": 3, "disagree": 0}, "on_each_pair's_order": {"agree": 2, "disagree": 0, "too_close_to_tell": 1}, "mean_difference": 0.233, "mean_absolute_difference_as_percent_of_the_mean_size": 13.5, "mean_absolute_difference_in_changes_between_members_as_percent_of_their_mean_size": 13.0}}}]}